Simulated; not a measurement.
{"formula": "HfTa2Mn9", "space_group": "R-3m", "property": "orbital make-up of the electronic states", "method": {"name": "r²SCAN, with Löwdin's projections of the states", "program": "our DFT code", "known_error": "In our tests on 61 crystals, our DFT code and VASP agreed within 0.05 eV on a centre and 1 point on a share nine times in ten, but another choice of orbitals often changes a share by 10 to 60% of itself, and typically moves a centre by 0.1 eV, or by 0.3 for an early metal's d and 0.7 for a metal's p."}, "notes": ["Our DFT code projects the states on free atoms' orbitals, made orthogonal by Löwdin's method, and our own script averages over energy, so counts and shares are approximate.", "A shell's centre is the mean energy of the middle 80% of its filled states, over all its element's atoms, and its marks are the means around their 10% and 90% points. Its count includes its share of the bonds, so a formally empty shell has one too.", "Energies are from the Fermi level, and states are counted down to −12 eV, or −17 for Hf 5d and Ta 5d. A shell may have gaps between its marks, so its centre is a mean and needn't be a level. Weight in a distant band can pull a mark far out, and the centre too.", "Densities of states are of both spins, and are converged to about 5%, except beside narrow peaks and in dips. Those at the Fermi level are averaged over about 0.1 eV, so beside a steep edge they take in its tail.", "The rest of the states lies in shells that aren't named, such as most elements' outer s, or in no orbital, as between the atoms. Most metals' empty p shells aren't projected on, so their neighbours' counts and shares take in part of that weight.", "These states are calculated without spin–orbit coupling, which would split Hf 5d and Ta 5d.", "The remaining notes are on the crystal's structure and ground state.", "r²SCAN can give a metal moments that are too large, or that the real one lacks, and can choose the wrong order.", "r²SCAN's large moments on Mn made several metals' volumes over 5% too large in our tests."], "caution": "The crystal's structure or ground state is in some doubt; see the notes after the results.", "values": {"filled_shells": {"Hf 5d": {"electrons_per_atom": 3.2, "centre_eV": -2.15, "lower_mark_eV": -4.7, "upper_mark_eV": -0.5}, "Ta 5d": {"electrons_per_atom": 4.2, "centre_eV": -2.18, "lower_mark_eV": -4.5, "upper_mark_eV": -0.5}, "Mn 3d": {"electrons_per_atom": 5.7, "centre_eV": -2.88, "lower_mark_eV": -4.4, "upper_mark_eV": -0.9}}, "states_at_the_fermi_level_per_eV_per_atom": 0.65, "mean_states_per_eV_per_atom_in_ranges_from_the_fermi_level": {"−1.5 to 0 eV": 0.93, "−0.3 to 0 eV": 0.7, "0 to 0.3 eV": 0.69, "0 to 1.5 eV": 1.13}, "shares_at_the_fermi_level_percent": {"Mn 3d": 61, "Ta 5d": 20, "Hf 5d": 7, "the rest": 12}, "states_at_the_fermi_level_per_eV_per_atom_of_its_element": {"Hf 5d": 0.56, "Ta 5d": 0.79, "Mn 3d": 0.52}}, "structure": {"cell": {"a": 4.994, "c": 24.101}, "sites": [["Hf", "3a", 0, 0, 0], ["Ta", "6c", 0, 0, 0.1417], ["Mn", "3b", 0, 0, 0.5], ["Mn", "6c", 0, 0, 0.3368], ["Mn", "18h", 0.1617, 0.8383, 0.2473]], "relaxed_in": "r²SCAN", "starting_structure": "a calculated one from the Alexandria database"}, "ground_state": {"method": "r²SCAN", "program": "our DFT code", "energy_above_hull_meV_per_atom": 79, "magnetic_order": "antiferromagnetic"}, "notes_on_the_results": {"notes": ["Within 1.5 eV of the Fermi level the density of states, per eV and atom and averaged over about 0.1 eV, is highest (1.47) at +1.00 eV. Within 1.5 eV of the Fermi level it is lowest (0.59) at +0.10 eV.", "The remaining notes are on the crystal's structure and ground state.", "In its magnetic order, a distortion strains the crystal by up to 1.3% and shifts atoms by up to 0.08 Å, which is averaged out in the structure that is given."]}, "run_times": {"this_property": ["Our DFT code, r²SCAN single point with density of states (24 atoms, 320 k-points, 1,568-point k-mesh for the density of states, spin-polarised): 8.1 min on 16 vCPUs (AMD EPYC)."]}}